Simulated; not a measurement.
{"formula": "C3H7ClOSn", "space_group": "P2_1/c", "property": "Bader charges", "method": {"name": "r²SCAN+rVV10, with Bader's analysis of the density", "program": "our DFT code", "known_error": "In our tests on over 100 crystals, our DFT code's and VASP's mean charges of an element differed by 0.01 e in the median, and by about 0.3 e at most, in perchlorates, where our DFT code's match a calculation with all the electrons."}, "notes": ["Sites are numbered by element in the order of the structure's list, and are given only where an element's atoms differ by 0.05 e or more.", "A Bader charge is not an oxidation state: in a salt it's usually smaller, and in an alloy it also counts how the atoms share the space.", "Our own script averages the atoms' charges, and gives any maximum of the density on a bond between two like atoms of a non-metal or metalloid to those atoms.", "The values leave out spin–orbit coupling.", "The remaining notes are on the crystal's structure and ground state.", "In a crystal of molecules, the gap in r²SCAN+rVV10 was typically 35 to 45% narrower than by G₀W₀ in our tests."], "structure": {"cell": {"a": 8.994, "b": 10.096, "c": 6.545, "beta": 105.2}, "sites": [["Sn", "4e", 0.0273, 0.1063, 0.3011], ["H", "4e", 0.2879, 0.0773, 0.8975], ["H", "4e", 0.303, 0.2463, 0.6279], ["H", "4e", 0.3237, 0.6598, 0.3357], ["H", "4e", 0.3652, 0.6226, 0.0914], ["H", "4e", 0.3689, 0.1227, 0.4774], ["H", "4e", 0.4826, 0.1671, 0.7307], ["H", "4e", 0.4941, 0.5725, 0.3336], ["C", "4e", 0.2885, 0.0455, 0.7378], ["C", "4e", 0.3642, 0.152, 0.6366], ["C", "4e", 0.3727, 0.5856, 0.2506], ["O", "4e", 0.1295, 0.03, 0.6212], ["Cl", "4e", 0.1753, 0.5742, 0.6635]], "relaxed_in": "r²SCAN+rVV10", "starting_structure": "a measured one from the Crystallography Open Database"}, "values": {"mean_charges_e": {"Sn": 1.37, "H": 0.02, "C": 0.14, "O": -1.23, "Cl": -0.7}, "charges_of_unlike_sites_e": {"C1": 0.51, "C2": -0.04, "C3": -0.04}, "mean_basin_volumes_Å3": {"Sn": 26.4, "H": 6.6, "C": 8.6, "O": 13.2, "Cl": 31.9}}, "ground_state": {"method": "r²SCAN+rVV10", "program": "our DFT code", "energy_above_hull_meV_per_atom": 80, "magnetic_order": "none"}, "run_times": {"this_property": ["Our DFT code, r²SCAN+rVV10 single point with Bader charges (52 atoms, 72 k-points): 23 s on 16 vCPUs (AMD EPYC)."]}}